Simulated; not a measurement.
{"formula": "MgCdTe2", "space_group": "Amm2", "property": "orbital make-up of the electronic states", "method": {"name": "r²SCAN+rVV10, with Löwdin's projections of the states", "program": "our DFT code", "known_error": "In our tests on 61 crystals, our DFT code and VASP agreed within 0.05 eV on a centre and 1 point on a share nine times in ten, but another choice of orbitals often changes a share by 10 to 60% of itself, and typically moves a centre by 0.1 eV, or by 0.3 for an early metal's d and 0.7 for a metal's p."}, "notes": ["Our DFT code projects the states on free atoms' orbitals, made orthogonal by Löwdin's method, and our own script averages over energy, so counts and shares are approximate.", "A shell's centre is the mean energy of the middle 80% of its filled states, over all its element's atoms, and its marks are the means around their 10% and 90% points. Its count includes its share of the bonds, so a formally empty shell has one too.", "In our tests against measurement (in arXiv:1505.05245 and arXiv:2007.11150), r²SCAN put the d states of Zn and Cd 1.6 to 3.2 eV too high.", "Energies are from the valence-band top, and states are counted down to −17 eV. A shell may have gaps between its marks, so its centre is a mean and needn't be a level. Weight in a distant band can pull a mark far out, and the centre too.", "The shares of the highest filled and the lowest empty state are means over any states that are degenerate with them. Those within 0.3 eV can differ, since a flatter band nearby can outweigh that state.", "These states are calculated without spin–orbit coupling, which would split Te 5p.", "The remaining notes are on the crystal's structure and ground state.", "The gap in r²SCAN+rVV10 is typically 20 to 30% too narrow, by our tests.", "With spin–orbit coupling a gap in r²SCAN+rVV10 is usually too narrow, so it needn't be nearer the real one than the gap without."], "caution": "Some of these results are doubtful; see the notes after them.", "values": {"filled_shells": {"Cd 4d": {"electrons_per_atom": 10.0, "centre_eV": -8.24, "lower_mark_eV": -8.5, "upper_mark_eV": -8.0}, "Te 5s": {"electrons_per_atom": 1.9, "centre_eV": -10.47, "lower_mark_eV": -10.9, "upper_mark_eV": -7.5}, "Te 5p": {"electrons_per_atom": 5.1, "centre_eV": -1.77, "lower_mark_eV": -3.7, "upper_mark_eV": -0.6}}, "shares_within_0.3_eV_of_the_valence_band_top_percent": {"Te 5p": 95, "Cd 4d": 2, "the rest": 2}, "shares_within_0.3_eV_of_the_conduction_band_bottom_percent": {"Te 5p": 17, "Te 5s": 14, "the rest": 69}, "shares_of_the_highest_filled_state_percent": {"Te 5p": 96, "Cd 4d": 2, "the rest": 2}, "shares_of_the_lowest_empty_state_percent": {"Te 5s": 17, "Te 5p": 12, "the rest": 71}}, "structure": {"cell": {"a": 4.646, "b": 9.172, "c": 12.755}, "sites": [["Mg", "2a", 0, 0, 0], ["Mg", "2a", 0, 0, 0.2619], ["Cd", "4e", 0.5, 0.246, 0.5106], ["Te", "2b", 0.5, 0, 0.3804], ["Te", "2b", 0.5, 0, 0.8739], ["Te", "4d", 0, 0.2512, 0.1382]], "relaxed_in": "r²SCAN+rVV10", "starting_structure": "a calculated one from the Alexandria database"}, "ground_state": {"method": "r²SCAN+rVV10", "program": "our DFT code", "energy_above_hull_meV_per_atom": 71, "magnetic_order": "none"}, "notes_on_the_results": {"notes": ["The rest of the states lies in shells that aren't named, such as most elements' outer s, or in no orbital, as between the atoms. At the conduction-band bottom it is so large that the named shells are a poor description. Most metals' empty p shells aren't projected on, so their neighbours' counts and shares take in part of that weight.", "The remaining notes are on the crystal's structure and ground state.", "Another structure of this formula, one from the Materials Project in space group R3m, lies 68 meV per atom below the crystal."]}, "run_times": {"this_property": ["Our DFT code, r²SCAN+rVV10 single point with density of states (8 atoms, 96 k-points, 768-point k-mesh for the density of states): 30 s on 16 vCPUs (AMD EPYC)."]}}